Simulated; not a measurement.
{"formula": "YZr3C2S2", "space_group": "P3m1", "property": "optical response and colour of a metal", "method": {"name": "r²SCAN", "program": "dft", "known_error": "In our tests on 21 metals, its reflectance near 633 nm missed the measured one by 4 percentage points in the median, but by 19 to 28 in copper, TiN and AuAl₂, and in an earlier test by 38 in VN."}, "notes": ["The spectrum is that of independent particles, without local fields or spin–orbit coupling. The free electrons' damping isn't calculated, but taken as 0.1 eV. The transitions between bands are smeared by 0.1 eV, and their lifetimes, which would smooth peaks and dips, are left out.", "A reflectance is a flat surface's at normal incidence, and the colour is that of its mirror reflection in daylight. They and ε are means over polarisations. The film is free-standing and has that mean ε, and the sunlight is AM1.5G. The sphere is far smaller than the wavelength, and a value for a range is a mean over photon energy.", "The lowest plasmon is taken as the first energy at which ε₁ rises through zero with an ε₂ under 2, or under 5 if that zero is sharp. The strongest peak of energy loss can lie far higher. Over 8 eV ε₁ often grazes zero, so the plasmon can be many eV wide, and another zero could have counted. Its energy hasn't been tested against measurement."], "structure": {"cell": {"a": 3.48, "c": 12.427}, "sites": [["Y", "1a", 0, 0, 0], ["Zr", "1a", 0, 0, 0.3026], ["Zr", "1b", "1/3", "2/3", 0.498], ["Zr", "1b", "1/3", "2/3", 0.791], ["C", "1c", "2/3", "1/3", 0.4007], ["C", "1c", "2/3", "1/3", 0.884], ["S", "1a", 0, 0, 0.6438], ["S", "1b", "1/3", "2/3", 0.1598]], "relaxed_in": "r²SCAN", "starting_structure": "a calculated one from the Open Quantum Materials Database"}, "values": {"unscreened_plasma_energy_of_free_electrons_eV": 3.22, "least_unscreened_plasma_energy_over_polarisations_eV": 1.47, "polarisation_of_plasmon_and_onset": "across c", "lowest_plasmon_eV": 19.16, "interband_onset_eV": null, "reflectance_percent": {"450 nm": 38, "550 nm": 36, "633 nm": 40, "650 nm": 42}, "permittivity_at_633_nm": {"ε1": 3.8, "ε2": 8.2}, "interband_ε2": {"0.5 eV": 41, "0.75 eV": 16, "1 eV": 18, "1.25 eV": 18, "1.5 eV": 13, "2 eV": 7.9, "3 eV": 9.9, "5 eV": 7.4}, "colour_CIELAB": {"L*": 67, "a*": 3, "b*": -1, "C*": 3}, "sunlight_absorbed_by_an_opaque_piece_percent": 53, "daylight_through_a_10_nm_film_percent": 43, "width_of_hyperbolic_range_eV": 0.15, "absorption_of_a_small_sphere_in_water_um2_per_um3": {"400 to 700 nm": 18, "700 to 1350 nm": 7.3}, "mean_interband_ε2_from_800_to_2500_nm": 19}, "ground_state": {"method": "r²SCAN", "program": "dft", "energy_above_hull_meV_per_atom": 82, "magnetic_order": "none"}, "notes_on_the_results": {"notes": ["The free electrons' plasma energy is 3.22 eV (3.8 across c and 1.5 along c). The plasmon is given for light polarised across c, where the crystal conducts best. That polarisation's ε₁ first rises through zero at 2.03 eV, but with an ε₂ of 7.3 that is too damped to count as a plasmon. The lowest zero that is sharp, or has little loss, is the plasmon at 19.16 eV.", "Up to 8 eV, the mean ε₂ of the transitions between bands has local peaks of 12 at 2.7 eV and 9.6 at 6.0 eV. For light polarised across c, the ε₂ of the transitions between bands is already over 1 at 0.3 eV, the lowest energy that is looked at, so no onset is given. A clear window, in which it stays under 1 just above the plasmon, is looked for only where the plasmon lies under 5 eV.", "At 633 nm, by axis, ε is −0.92 + 7.5i across c and 13 + 9.6i along c.", "The absorption of a small sphere of it in water has no strong, clear peak between 0.5 and 5 eV. The sphere's plasmon needs ε₁ near −3.5 and a small ε₂.", "From 0.55 eV to 0.70 eV the crystal is hyperbolic: ε₁ is negative for one polarisation and positive for another, and in both larger in size than ε₂. The loss matters least at 0.64 eV, where ε is −36 + 29i across c and 16 + 11i along c. Its lower end is set by the negative ε₁, and just beyond it ε is −53 + 54i across c. Its upper end is set by the negative ε₁, and just beyond it ε is −22 + 23i across c."]}, "run_times": {"this_property": ["r²SCAN single point with independent-particle optics (8 atoms, 588 k-points, 94 bands, k·p interpolation between the k-points): 44 s on 4 vCPUs (AMD EPYC)."]}}